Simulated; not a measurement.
{"formula": "Eu2H3Br", "space_group": "P-3m1", "property": "infrared spectrum", "method": {"name": "r²SCAN, from the harmonic vibrations at Γ and the Born charges, with those charges from Berry phases, and with the electronic permittivity in HSE06", "program": "dft", "known_error": "In our tests of r²SCAN on 200 measured infrared and Raman lines of 41 crystals, half of the frequencies were within 1.6% and nine in ten within 7%, soft ones worst, but no intensity was compared with a measurement; none of those tests was on a magnet."}, "notes": ["By symmetry, the optical modes are 2A1g + 2Eg, seen in Raman spectra alone; and 3A2u + 3Eu, seen in infrared spectra alone.", "Only a few kinds of bond are examined in naming a mode's motion, so it may also stretch others.", "The lines are at their harmonic, transverse frequencies. Stability away from Γ wasn't calculated. Intensities are areas, averaged over directions and for a mole of the formula as it's written. A relative one has the largest as 100, and is null where symmetry forbids the line. Brackets give the direction of the field that is absorbed. Only the main shares of the kinetic energy are given.", "The remaining notes are on the crystal's structure and ground state.", "r²SCAN can make the volume of a compound of divalent Eu 5% too small.", "r²SCAN puts europium's filled 4f states too high, so the real gap may be much wider than r²SCAN's.", "r²SCAN can choose the wrong magnetic order, or give one to a crystal that really has none."], "caution": "The crystal's structure or ground state is in some doubt; see the notes after the results.", "structure": {"cell": {"a": 4.06, "c": 7.079}, "sites": [["Eu", "2d", "1/3", "2/3", 0.1902], ["H", "1a", 0, 0, 0], ["H", "2d", "1/3", "2/3", 0.8522], ["Br", "1b", 0, 0, 0.5]], "relaxed_in": "r²SCAN", "starting_structure": "a calculated one from the Materials Project"}, "values": {"infrared_active_lines": 6, "strongest_line_cm-1": 492, "its_intensity_km_per_mol": 7295, "total_intensity_km_per_mol": 10859, "highest_polar_longitudinal_frequency_cm-1": 1101, "lines": [{"frequency_cm-1": 75, "symmetry": "Eg", "relative_intensity": null, "raman_active": true, "kinetic_energy": "Eu 100%"}, {"frequency_cm-1": 89, "symmetry": "Eu (⊥ c)", "relative_intensity": 1, "raman_active": false, "kinetic_energy": "Br 79%, Eu 21%"}, {"frequency_cm-1": 121, "symmetry": "A2u (∥ c)", "relative_intensity": 0, "raman_active": false, "kinetic_energy": "Br 79%, Eu 21%"}, {"frequency_cm-1": 127, "symmetry": "A1g", "relative_intensity": null, "raman_active": true, "kinetic_energy": "Eu 100%"}, {"frequency_cm-1": 492, "symmetry": "Eu (⊥ c)", "relative_intensity": 100, "raman_active": false, "kinetic_energy": "H 99%", "motion": "stretches Eu–H"}, {"frequency_cm-1": 678, "symmetry": "A2u (∥ c)", "relative_intensity": 7, "raman_active": false, "kinetic_energy": "H 100%", "motion": "stretches Eu–H"}, {"frequency_cm-1": 828, "symmetry": "A1g", "relative_intensity": null, "raman_active": true, "kinetic_energy": "H 100%"}, {"frequency_cm-1": 829, "symmetry": "A2u (∥ c)", "relative_intensity": 17, "raman_active": false, "kinetic_energy": "H 99%"}, {"frequency_cm-1": 1003, "symmetry": "Eg", "relative_intensity": null, "raman_active": true, "kinetic_energy": "H 100%", "motion": "stretches Eu–H"}, {"frequency_cm-1": 1043, "symmetry": "Eu (⊥ c)", "relative_intensity": 23, "raman_active": false, "kinetic_energy": "H 100%", "motion": "stretches Eu–H"}]}, "ground_state": {"method": "r²SCAN", "program": "dft", "energy_above_hull_meV_per_atom": 0, "magnetic_order": "ferromagnetic", "kind_of_order_is_decided_in_this_method": false}, "notes_on_the_results": {"notes": ["The DFT code puts the error of ε∞ from its k-points at 0.12, or 2.4% of its mean, which is within the 5% that we allow. In our tests HSE06's electronic permittivity was 5% below the measured one in MnO, but 20 and 51% above it in two compounds of Eu.", "The Born charges, as means over directions and each element's atoms, are 2.26 for Eu, −1.08 for H and −1.30 for Br. A line's dipole needn't follow from the mean Born charges, since their principal values run from −1.43 to −0.75 for H.", "The remaining notes are on the crystal's structure and ground state.", "The magnetic order is undecided, since the lowest states are too close to rank with confidence.", "The gap depends on the order: in r²SCAN and on the same k-points, another state, with opposed spins and no net moment, has a gap that is 0.27 eV wider."]}, "run_times": {"this_property": ["r²SCAN finite-difference Γ-point phonons with their ground state (6 atoms, 450 k-points, spin-polarised): 60 s on 16 vCPUs (AMD EPYC).", "r²SCAN single point with Berry-phase polarisation, 7 runs (6 atoms, 486 k-points, spin-polarised): 10 to 33 s each on 4 vCPUs (AMD EPYC), summing to 3.3 min.", "HSE06 single point (6 atoms, 81 k-points, spin-polarised): 10 s on 16 vCPUs (AMD EPYC).", "HSE06 DFPT permittivity and Born charges with their ground state (6 atoms, 81 k-points, 2,496-point k-mesh for the field's response in a reduced basis, 18-point k-mesh for the exact exchange in that response, spin-polarised): 20 min on 32 vCPUs (Intel Xeon).", "Together these used 11 vCPU-hours."]}}